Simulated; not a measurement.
{"formula": "Rb3CoRh2S6", "space_group": "C2/m", "property": "effective masses", "method": {"name": "r²SCAN without spin–orbit coupling or phonons, as the bare bands' conductivity masses, averaged over each edge's carriers at 300 K", "program": "The DFT code and BoltzTraP2 26.3.1", "known_error": "We have no test on the edges of a gap that may lie between d levels, whose masses depend strongly on the functional."}, "notes": ["A carrier's mass is the harmonic mean over directions.", "The distance to the next band is the least at one k-point, among the states within 0.1 eV of the edge.", "Coordinates of k are in the reciprocal axes of the conventional cell.", "The remaining notes are on the crystal's structure and ground state.", "The gap in r²SCAN is typically 20 to 30% too narrow, by our tests."], "caution": "Some of these results are doubtful; see the notes after them.", "values": {"electron_mass_mₑ": 0.57, "electron_masses_by_direction_mₑ": {"at 2° from a": 0.46, "along b": 0.49, "at 2° from the normal to the ab plane": 0.94}, "electron_density_of_states_mass_mₑ": 1.8, "effective_density_of_conduction_states_at_300_K_per_cm3": 6.3e+19, "conduction_bottom_at": "near k = (0.49, 0.03, −0.41)", "distance_to_the_next_conduction_band_eV": 0.17, "hole_mass_mₑ": 1.5, "hole_masses_by_direction_mₑ": {"along b": 1.2, "along a": 1.3, "normal to the ab plane": 2.5}, "hole_density_of_states_mass_mₑ": 5.6, "effective_density_of_valence_states_at_300_K_per_cm3": 3.4e+20, "valence_top_at": "near k = (0.13, 0.38, 0.4)", "distance_to_the_next_valence_band_eV": 0.18}, "structure": {"cell": {"a": 6.316, "b": 10.939, "c": 7.433, "beta": 106.45}, "sites": [["Rb", "2a", 0, 0, 0], ["Rb", "4g", 0, 0.3302, 0], ["Co", "2d", 0, 0.5, 0.5], ["Rh", "4h", 0, 0.1667, 0.5], ["S", "4i", 0.2285, 0, 0.6592], ["S", "8j", 0.2149, 0.3378, 0.658]], "relaxed_in": "r²SCAN", "starting_structure": "a calculated one from the Alexandria database"}, "ground_state": {"method": "r²SCAN", "program": "dft", "energy_above_hull_meV_per_atom": 34, "magnetic_order": "none"}, "notes_on_the_results": {"notes": ["HSE06 puts the valence top at zone-boundary point k = (0, 1, 0), so the holes' masses may differ from these.", "The gap of these bands, 1.26 eV, is well under HSE06's with spin–orbit coupling, 2.33, but HSE06 can overstate the gaps of such compounds, so either may be the nearer."]}, "run_times": {"this_property": ["r²SCAN single point with band energies, 5 runs (12 atoms, 45 k-points): from 10 s (bands at 72 k-points) to 35 s (bands at 320 k-points) on 16 vCPUs (Intel Xeon), summing to 1.7 min.", "r²SCAN single point with band energies (12 atoms, 45 k-points, bands at 2 k-points): 11 s on 4 vCPUs (Intel Xeon).", "BoltzTraP2, band interpolation and Boltzmann transport (12 atoms, 5 bands, 559 irreducible k-points): 6 s on 4 vCPUs (AMD EPYC).", "Together these used 28 vCPU-minutes."]}}